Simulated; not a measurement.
{"formula": "HfZr2Ni4Bi4", "space_group": "I-42m", "property": "electronic permittivity and Born charges", "method": {"name": "HSE06 perturbation theory, with the ions held, on the structure from r²SCAN", "program": "dft", "known_error": "In our tests of HSE06 on 19 crystals without moments, the electronic permittivity was typically 2% from the measured one, and at worst 35% too low."}, "notes": ["The structure's stability wasn't tested in HSE06.", "The values leave out spin–orbit coupling.", "The remaining notes are on the crystal's structure and ground state.", "Without spin–orbit coupling, the gap in r²SCAN of a compound of Pb, Bi or Po can be far wider than the real one, as it is in PbTe and Bi₂Te₃."], "caution": "Some of these results are doubtful; see the notes after them.", "values": {"electronic_permittivity": null, "refractive_index": null, "principal_refractive_indices": null, "birefringence": null, "reflectance_below_the_gap": null, "electronic_polarisability_Å3_per_formula_unit": null, "electronic_permittivity_tensor": null, "born_charges_e": null}, "structure": {"cell": {"a": 6.195, "c": 12.219}, "sites": [["Hf", "2a", 0, 0, 0], ["Zr", "4d", 0, 0.5, 0.25], ["Ni", "8i", 0.2337, 0.2337, 0.1295], ["Bi", "4c", 0, 0.5, 0], ["Bi", "4e", 0, 0, 0.268]], "relaxed_in": "r²SCAN", "starting_structure": "a calculated one from the Open Quantum Materials Database"}, "ground_state": {"method": "r²SCAN", "program": "dft", "energy_above_hull_meV_per_atom": 0, "magnetic_order": "none"}, "notes_on_the_results": {"notes": ["Those differ slightly, which adds to the error of any difference between the runs, and can by itself fail a check.", "The numbers that follow are only as calculated, and are too unsure to count as results. The response to a field didn't converge with the k-points of our usual mesh, and no finer one was run.", "Electronic permittivity ε∞, with the ions held: 18.03 in the plane of a and b and 17.66 along c, with a mean of 17.90. Well below the gap and above the vibrations, the mean gives a refractive index of 4.231, and the birefringence is 0.044, with the lower index for a field along c.", "Born charges in e, as means over directions: Hf +3.03 (principal values +2.31, +3.40 and +3.40), Zr +2.65, Ni −2.86 (principal values −3.17, −3.00 and −2.41), Bi1 +0.57 (principal values +0.15, +0.27 and +1.30), Bi2 +0.98 (principal values +0.70, +0.86 and +1.37).", "Where the gap without exact exchange is narrow or closed, as it is here, HSE06's electronic permittivity can be far off."]}, "run_times": {"this_property": ["HSE06 single point (11 atoms, 32 k-points): 29 s on 16 vCPUs (Intel Xeon).", "HSE06 DFPT permittivity and Born charges with their ground state (11 atoms, 32 k-points): 30 min on 16 vCPUs (Intel Xeon).", "r²SCAN DFPT permittivity and Born charges with their ground state (11 atoms, 32 k-points): 12 min on 4 vCPUs (Intel Xeon).", "r²SCAN DFPT permittivity and Born charges with their ground state (11 atoms, 5×5×5 k-mesh, 7×7×7 k-mesh for the density and further k-points of its own for the field's response): 1.9 min on 16 vCPUs (Intel Xeon).", "Together these used 9.5 vCPU-hours."]}}